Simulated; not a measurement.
{"formula": "Ti3Ni2Rh", "space_group": "P2/m", "property": "Bader charges", "method": {"name": "r²SCAN, with Bader's analysis of the density", "program": "our DFT code", "known_error": "In our tests on over 100 crystals, our DFT code's and VASP's mean charges of an element differed by 0.01 e in the median, and by about 0.3 e at most, in perchlorates, where our DFT code's match a calculation with all the electrons."}, "notes": ["Sites are numbered by element in the order of the structure's list, and are given only where an element's atoms differ by 0.05 e or more.", "A Bader charge is not an oxidation state: in a salt it's usually smaller, and in an alloy it also counts how the atoms share the space.", "Our own script averages the atoms' charges, and gives any maximum of the density on a bond between two like atoms of a non-metal or metalloid to those atoms.", "Electrons between the atoms, as in an electride, count as an atom's unless the density has a maximum there."], "values": {"mean_charges_e": {"Ti": 1.35, "Ni": -1.25, "Rh": -1.55}, "charges_of_unlike_sites_e": {"Ti1": 1.39, "Ti2": 1.33}, "mean_basin_volumes_Å3": {"Ti": 10.0, "Ni": 16.4, "Rh": 20.1}}, "structure": {"cell": {"a": 4.505, "b": 2.892, "c": 6.734, "beta": 109.14}, "sites": [["Ti", "1a", 0, 0, 0], ["Ti", "2m", 0.2943, 0, 0.6516], ["Ni", "2n", 0.2368, 0.5, 0.3273], ["Rh", "1e", 0.5, 0.5, 0]], "relaxed_in": "r²SCAN", "starting_structure": "a calculated one from the Alexandria database"}, "ground_state": {"method": "r²SCAN", "program": "our DFT code", "energy_above_hull_meV_per_atom": 44, "magnetic_order": "none"}, "run_times": {"this_property": ["Our DFT code, r²SCAN single point with Bader charges (6 atoms, 1,056 k-points): 48 s on 4 vCPUs (AMD EPYC)."]}}